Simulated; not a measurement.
{"formula": "Bi3TeSe2", "space_group": "P-3m1", "property": "shifts of the vibrations at Γ with pressure", "method": {"name": "harmonic modes at Γ, from force constants by displacements in r²SCAN+rVV10, in cells with 2% less and more volume, with the shape and atoms relaxed", "program": "The DFT code, with our own scripts for the modes and their slopes", "known_error": "In our only test on a metal, Sb, the slope was nearly twice the measured one, while in 14 insulators without moments, half of 62 measured slopes, all under 10 cm⁻¹ per GPa, were met within 0.4."}, "notes": ["A Grüneisen parameter is −d ln ν/d ln V, and a slope is that times the frequency over the bulk modulus, both at zero pressure and 0 K.", "Under 50 cm⁻¹ neither a Grüneisen parameter nor a slope counts as a value, since a small error in the forces can change them much.", "In our tests, two codes' Grüneisen parameters differed by up to 0.15 for lines above 170 cm⁻¹, and mostly by up to 0.4 for those from 90 to 150, and none under 90 was compared. For a line near 90 cm⁻¹ that pressure softens fast, they were −5.9 and −4.4.", "In our tests on 20 non-magnetic metals in r²SCAN, 1.5 times the k-points along each axis changed the highest line's Grüneisen parameter by 3% or less in 18, and by 10 and 14% in the other two.", "The k-points can move a metal's low modes far: in our tests a denser mesh raised one by half in one metal, and made a large imaginary one real in another.", "The vibrations are calculated without spin–orbit coupling, which can shift them with such heavy atoms."], "caution": "Some of these results are doubtful; see the notes after them.", "values": {"highest_mode_slope_cm-1_per_GPa": 2.9, "highest_mode_gruneisen_parameter": 0.5, "least_gruneisen_parameter_of_modes_from_50_cm-1": 0.0, "modes": [{"frequency_cm-1": 15, "symmetry": "Eg", "allowed_in": "Raman", "gruneisen_parameter": null, "slope_cm-1_per_GPa": null, "kinetic_energy_and_motion": "Bi 68%, Te 16%, Se 15%"}, {"frequency_cm-1": 20, "symmetry": "Eu", "allowed_in": "infrared", "gruneisen_parameter": null, "slope_cm-1_per_GPa": null, "kinetic_energy_and_motion": "Bi 95%"}, {"frequency_cm-1": 23, "symmetry": "A1g", "allowed_in": "Raman", "gruneisen_parameter": null, "slope_cm-1_per_GPa": null, "kinetic_energy_and_motion": "Bi 60%, Se 21%, Te 19%"}, {"frequency_cm-1": 27, "symmetry": "A2u", "allowed_in": "infrared", "gruneisen_parameter": null, "slope_cm-1_per_GPa": null, "kinetic_energy_and_motion": "Bi 91%"}, {"frequency_cm-1": 37, "symmetry": "Eu", "allowed_in": "infrared", "gruneisen_parameter": null, "slope_cm-1_per_GPa": null, "kinetic_energy_and_motion": "Bi 77%, Te 15%"}, {"frequency_cm-1": 38, "symmetry": "Eg", "allowed_in": "Raman", "gruneisen_parameter": null, "slope_cm-1_per_GPa": null, "kinetic_energy_and_motion": "Bi 79%"}, {"frequency_cm-1": 62, "symmetry": "A2u", "allowed_in": "infrared", "gruneisen_parameter": 1.0, "slope_cm-1_per_GPa": 2.1, "kinetic_energy_and_motion": "Bi 61%, Te 24%, Se 15%"}, {"frequency_cm-1": 65, "symmetry": "A1g", "allowed_in": "Raman", "gruneisen_parameter": 1.6, "slope_cm-1_per_GPa": 3.4, "kinetic_energy_and_motion": "Bi 62%, Te 21%, Se 17%"}, {"frequency_cm-1": 76, "symmetry": "Eu", "allowed_in": "infrared", "gruneisen_parameter": 2.3, "slope_cm-1_per_GPa": 5.8, "kinetic_energy_and_motion": "Se 59%, Bi 33%; stretches Bi–Se"}, {"frequency_cm-1": 85, "symmetry": "Eg", "allowed_in": "Raman", "gruneisen_parameter": 2.9, "slope_cm-1_per_GPa": 8.3, "kinetic_energy_and_motion": "Se 57%, Bi 29%; stretches Bi–Se"}, {"frequency_cm-1": 111, "symmetry": "Eu", "allowed_in": "infrared", "gruneisen_parameter": 0.4, "slope_cm-1_per_GPa": 1.6, "kinetic_energy_and_motion": "Te 60%, Bi 21%, Se 19%"}, {"frequency_cm-1": 111, "symmetry": "Eg", "allowed_in": "Raman", "gruneisen_parameter": 0.4, "slope_cm-1_per_GPa": 1.6, "kinetic_energy_and_motion": "Te 49%, Bi 27%, Se 24%"}, {"frequency_cm-1": 115, "symmetry": "Eg", "allowed_in": "Raman", "gruneisen_parameter": 0.4, "slope_cm-1_per_GPa": 1.5, "kinetic_energy_and_motion": "Bi 90%; stretches Bi–Bi"}, {"frequency_cm-1": 132, "symmetry": "Eu", "allowed_in": "infrared", "gruneisen_parameter": 0.6, "slope_cm-1_per_GPa": 2.6, "kinetic_energy_and_motion": "Se 93%; stretches Bi–Se"}, {"frequency_cm-1": 137, "symmetry": "Eg", "allowed_in": "Raman", "gruneisen_parameter": 1.1, "slope_cm-1_per_GPa": 5.1, "kinetic_energy_and_motion": "Se 93%; stretches Bi–Se"}, {"frequency_cm-1": 138, "symmetry": "A1g", "allowed_in": "Raman", "gruneisen_parameter": 0.1, "slope_cm-1_per_GPa": 0.5, "kinetic_energy_and_motion": "Bi 94%; stretches Bi–Bi"}, {"frequency_cm-1": 139, "symmetry": "A2u", "allowed_in": "infrared", "gruneisen_parameter": 0.3, "slope_cm-1_per_GPa": 1.5, "kinetic_energy_and_motion": "Se 83%; stretches Bi–Se"}, {"frequency_cm-1": 143, "symmetry": "A1g", "allowed_in": "Raman", "gruneisen_parameter": 0.4, "slope_cm-1_per_GPa": 1.9, "kinetic_energy_and_motion": "Se 41%, Te 39%, Bi 20%"}, {"frequency_cm-1": 146, "symmetry": "A2u", "allowed_in": "infrared", "gruneisen_parameter": 0.0, "slope_cm-1_per_GPa": 0.2, "kinetic_energy_and_motion": "Bi 43%, Te 42%, Se 15%"}, {"frequency_cm-1": 157, "symmetry": "A1g", "allowed_in": "Raman", "gruneisen_parameter": 0.4, "slope_cm-1_per_GPa": 2.1, "kinetic_energy_and_motion": "Se 52%, Bi 33%; stretches Bi–Se"}, {"frequency_cm-1": 164, "symmetry": "A2u", "allowed_in": "infrared", "gruneisen_parameter": 0.3, "slope_cm-1_per_GPa": 1.8, "kinetic_energy_and_motion": "Se 62%, Bi 33%; stretches Bi–Se"}, {"frequency_cm-1": 166, "symmetry": "A1g", "allowed_in": "Raman", "gruneisen_parameter": 0.5, "slope_cm-1_per_GPa": 2.9, "kinetic_energy_and_motion": "Se 67%, Bi 32%; stretches Bi–Se"}], "bulk_modulus_GPa": 30, "percent_change_of_axes_for_1_percent_of_volume": {"a": 0.12, "c": 0.75}}, "structure": {"cell": {"a": 4.277, "c": 24.01}, "sites": [["Bi", "2c", 0, 0, 0.1172], ["Bi", "2d", "1/3", "2/3", 0.2721], ["Bi", "2d", "1/3", "2/3", 0.5357], ["Te", "2c", 0, 0, 0.3465], ["Se", "2d", "1/3", "2/3", 0.056], ["Se", "2d", "1/3", "2/3", 0.8044]], "relaxed_in": "r²SCAN+rVV10", "starting_structure": "a calculated one from the Open Quantum Materials Database"}, "ground_state": {"method": "r²SCAN+rVV10", "program": "dft", "energy_above_hull_meV_per_atom": 9, "magnetic_order": "none"}, "notes_on_the_results": {"notes": ["If it's really a metal, free electrons largely hide the infrared lines.", "The lowest frequency is too near zero to tell whether the crystal would distort, since for such a vibration a real one under 20 cm⁻¹ can't be told from an imaginary one.", "A separate calculation of its harmonic spectrum, by frozen waves, found no imaginary mode at its own wavevectors.", "The remaining notes are on the crystal's structure and ground state.", "Another structure of this formula, one from OQMD in space group P-3m1 too but with its atoms arranged differently, lies 7 meV per atom below the crystal.", "The ground state's bands, in r²SCAN+rVV10, touch or overlap only slightly, and that functional can close a real gap."]}, "run_times": {"this_property": ["r²SCAN+rVV10 relaxation in a fixed cell, 7 runs (12 atoms, 288 k-points): from 14 s (1 step) to 61 s (5 steps) on 16 vCPUs, summing to 4.0 min.", "r²SCAN+rVV10 finite-difference Γ-point phonons with their ground state, 3 runs (12 atoms, 288 k-points): 11 to 15 min each on 16 vCPUs (Intel Xeon), summing to 40 min.", "Together these used 12 vCPU-hours."]}}